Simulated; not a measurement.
{"formula": "RbMnSe2", "space_group": "I-4m2", "property": "magnetic ground state among collinear orders", "method": {"name": "r²SCAN+rVV10", "program": "dft", "known_error": "On metals of V to Ni other than oxides and halides in our tests, it told rightly whether a magnet has a net moment or is an antiferromagnet in 82 of 96, made strong magnets' net moments 14% too large on average, and gave moments to 13 of 22 that have no magnetic order. Its competing phases and elements may have used one too. Put on one zero, their energies agreed within 0.13 meV per atom in nine of ten, but about one magnetic run in fifty ended in another state."}, "notes": ["The moments are spins alone, and a site's is that within a sphere whose radius is about 0.4 of its atom's shortest bond.", "The polarisation is averaged over about 0.1 eV.", "A real form can lie above another if it is made at high pressure or temperature. DFT can also misrank two forms, as r²SCAN puts rutile above anatase, and hcp Co above bcc.", "Without a U, r²SCAN+rVV10 can turn an insulating sulfide or selenide with moments into a metal, as r²SCAN did GaV₄S₈ in our tests, though most such metals had no gap in HSE06 either.", "r²SCAN+rVV10 can give a metal moments that are too large, or that the real one lacks, and can choose the wrong order."], "caution": "Some of these results are doubtful; see the notes after them.", "values": {"magnetic_order": "ferromagnetic", "kind_of_order_is_decided_in_this_method": true, "net_moment_μB_per_formula_unit": 4.0, "magnetisation_T": 0.42, "site_moments_μB": {"Mn": 3.91, "Se": -0.12}, "spin_polarisation_at_fermi_level_percent": 100, "whole_band_gap_of_the_insulating_spin_eV": 2.19, "list_of_orders": [{"order": "parallel spins", "energy_meV_per_magnetic_atom": 0}, {"order": "spins opposed in none of the Mn–Mn pairs at 3.93 Å and half at 7.69 Å", "energy_meV_per_magnetic_atom": 12.9}, {"order": "spins opposed in none of the Mn–Mn pairs at 3.93 Å and all at 7.69 Å", "energy_meV_per_magnetic_atom": 33}, {"order": "spins opposed in half of the Mn–Mn pairs at 3.93 Å and half at 7.69 Å", "energy_meV_per_magnetic_atom": 111}, {"order": "spins opposed in all of the Mn–Mn pairs at 3.93 Å and half at 7.69 Å", "energy_meV_per_magnetic_atom": 233}]}, "structure": {"cell": {"a": 3.929, "c": 14.347}, "sites": [["Rb", "2a", 0, 0, 0], ["Mn", "2c", 0, 0.5, 0.25], ["Se", "4e", 0, 0, 0.3516]], "relaxed_in": "r²SCAN+rVV10", "starting_structure": "a calculated one from the Materials Project"}, "ground_state": {"method": "r²SCAN+rVV10", "program": "dft", "energy_above_hull_meV_per_atom": 130}, "notes_on_the_results": {"notes": ["By their coarse meshes of k-points, the list's energies can be several meV off.", "Another structure of this formula, one built by analogy with a form of RbFeSe₂, in space group C2/c, lies 46 meV per atom below the crystal.", "This is the lowest state found from five collinear starts. The list's distances and energies, per Mn, are from rougher runs with fewer k-points, on the structure relaxed from parallel spins. With the two compared states relaxed and with the full k-points, the best other state of short period lies 24 meV per Mn higher. An order that turns over less often, as with two layers up and two down, lies closer to parallel spins, at +12.1 meV per Mn with the full k-points, but isn't counted as the best other state.", "The Mn ions lie on a symmetry axis and, by a rough count from the net moment, may have their d level partly filled, and no run started from a Jahn–Teller distortion that alternates from ion to ion. So r²SCAN+rVV10 could have missed a gap that needs such a distortion, or an order of the orbitals or charges.", "It is a half-metal, with its gap in the minority spin."]}}